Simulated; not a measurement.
{"film": "amorphous In–Ga oxide (In:Ga = 1:2)", "defect": "an oxygen vacancy", "method": "Plane-wave PAW DFT in VASP 6.6.1, with the potentials In_d, Ga_d_GW, Zn, O and H, at 450 eV, in a periodic amorphous cell of about 72 metal atoms, made self-consistent at the one k-point (¼, ¼, ¼). Each run begins with a rough one in PBEsol, which in a charged cell gives a BRMIX warning, as it starts from neutral atoms. Every run is a single point at a structure that r²SCAN relaxed in our DFT code, in a cell that a learned potential had quenched. A defect's structure is a minimum from a search about one site. It needn't be the lowest there, nor its charge the stable one. The cell has one defect for about 100 O, and a uniform background cancels any charge. Its O are matched to the perfect film's by the least movement, which also names any vacant site, and a distance from the defect is from the nearest of that site and its H. r²SCAN and LAK are meta-GGAs, and HSE06 is a screened hybrid. A quadrupole coupling, as NMR sees it, is C_Q = eQV_zz/h, where V_zz is the largest principal value in size of the electric field gradient at the nucleus, with the atoms at rest and no spin. η is that tensor's asymmetry, from 0 to 1, and near 1 the sign of C_Q means little. Q is 2.85783 for ²H, −25.58 for ¹⁷O, 772 for ¹¹⁵In, 107 for ⁷¹Ga and 122 for ⁶⁷Zn, in mb (Pyykkö, Mol. Phys. 116, 1328, 2018), the last good to 8%. The cores are frozen, so their polarisation is left out. The atoms described are any H, any hydroxyl's O, the nearest metal to any H on metal and, where electrons are trapped, the nearby metal or pair of metals whose spheres gain most s electrons in r²SCAN. Beside an H, those must also match the metals that hold the electrons in our DFT code. If that leaves no O or no metal, the most changed one is added, which is that within 4 Å whose 1s level the defect moves most, up or down. In, Ga and Zn count as bonded to O within 2.65, 2.35 and 2.5 Å, and to H within 2.45, 2.2 and 2.25, and H to O within 1.3.", "film's_making": "The film is modelled by 8 cubic, periodic and stoichiometric cells of 180 atoms, with no surface and no hydrogen of their own. A learned potential cooled each from a melt, at 10 K/ps from 1,900 to 700 K, at no pressure. r²SCAN relaxed the cells to zero pressure, though a cube keeps a shear stress of about 1 GPa, and aged them: it put a vacancy (neutral, and +2) or a proton at each O, or a hydride beside each metal atom, relaxed, undid that and relaxed again, and kept any form that was over 0.04 eV lower with no O–O or metal–metal bond. A wider search can still find lower ones. A sputtered or ALD film isn't made so, and its structure may differ.", "known_errors": "Against PySCF's r²SCAN with all electrons in 11 small molecules, the gradients at In, Ga and Zn were on average 10 to 12% too small with the usual potentials, and 2 to 4% with semicore ones, which free the next s and p shells. With either they were about 4% too small at O, and 3% too large at H. In four cells of amorphous InGaZnO₄, semicore potentials raised In's by 10%, Ga's by 9% and Zn's by 4%. No value here is corrected for that. In five defects' cells with the usual potentials, a cutoff of 600 eV or four k-points moved an element's in r²SCAN by under 1% on average. No larger cell was tried, and no second code has repeated a film.", "lab_check": "Against seven measured couplings of Zn, Ga and O in crystalline oxides and hydroxides, r²SCAN's median miss was 20%, which misses our bar of 15%, LAK's 20% and HSE06's 18%. r²SCAN's were 20 to 26% too small at three Ga, 43% at the one Zn, and up to 17% too large at three O. With semicore potentials, which we tried afterwards, its median miss was 18%. We found none at In or H, or in a film.", "series": "Quadrupole couplings: oxygen vacancies in amorphous In–Ga oxide (In:Ga = 1:2)", "cell": {"name": "cell 8, site 95", "atoms_with_no_defect": "In24 Ga48 O108", "side_Å": 13.18, "film's_density_g/cm³": 5.82}, "charge": "0", "metals_about_the_vacant_site_in_the_perfect_film": "In2Ga", "atoms_within_4_Å_of_the_defect_or_described_below,_by_their_numbers_in_this_cell,_xyz_in_Å": "the vacant site: 0.00 0.00 0.00; In 16: -1.46 -0.07 0.70; Ga 41: -0.38 0.75 -1.57; In 17: 2.13 -1.62 0.30; O 82: -1.78 -2.22 0.15; O 87: 2.23 -0.86 -1.61; O 124: -0.57 -1.06 -2.62; O 132: 2.62 0.15 1.41; O 125: -1.09 -0.21 2.77; Ga 37: 1.95 1.93 1.29; O 102: 0.86 -2.32 1.75; O 86: 2.13 2.14 -0.48; O 95: 0.95 1.38 -2.71; O 134: -0.57 3.02 -0.96; Ga 62: -1.66 -2.28 -1.66; O 144: -2.23 1.80 1.65; O 152: -3.39 0.37 -0.07; O 103: 0.47 2.79 1.95; Ga 39: 1.18 -1.87 -2.74; O 176: -1.79 1.50 -2.72; Ga 46: 0.08 -1.51 3.28; O 106: 0.80 -3.30 -1.65; Ga 65: 1.16 3.26 -1.72; In 0: 3.09 1.10 -2.08; In 23: -1.31 3.56 1.01", "nuclei": [{"nucleus": "¹⁷O of atom 106", "is": "the most changed O within 4 Å", "neighbours_(and_how_many_O_each_metal_has)": "Ga at 1.82 Å (4 O), Ga at 1.84 Å (4 O)", "from_the_defect_Å": 3.78, "in_the_perfect_film": "Ga at 1.85 Å (4 O), Ga at 1.89 Å (4 O), In at 2.45 Å (5 O)", "moved_from_there_Å": 0.47, "in_the_perfect_film_in_r²SCAN": {"C_Q_MHz": 4.44, "η": 0.52}, "C_Q_MHz": {"r²SCAN": 4.18, "LAK": 3.91, "HSE06": 4.33}, "η": {"r²SCAN": 0.86, "LAK": 0.85, "HSE06": 0.87}}, {"nucleus": "⁷¹Ga of atom 41", "is": "a metal with a share of the trapped electrons", "neighbours": "O at 1.87, 1.97 and 2.11 Å; nearest metal In at 2.64 Å", "from_the_defect_Å": 1.78, "in_the_perfect_film": "O at 1.82, 1.85, 1.91, 2.12 and 2.16 Å; nearest metal Ga at 2.88 Å", "moved_from_there_Å": 0.14, "s_electrons_gained_in_r²SCAN": 0.12, "in_the_perfect_film_in_r²SCAN": {"C_Q_MHz": -27.0, "η": 0.73}, "C_Q_MHz": {"r²SCAN": -34.8, "LAK": -36.7, "HSE06": -35.9}, "η": {"r²SCAN": 0.35, "LAK": 0.35, "HSE06": 0.35}}, {"nucleus": "¹¹⁵In of atom 16", "is": "a metal with a share of the trapped electrons", "neighbours": "O at 2.11, 2.12, 2.24 and 2.24 Å; nearest metal Ga at 2.64 Å", "from_the_defect_Å": 1.62, "in_the_perfect_film": "O at 2.07, 2.08, 2.10, 2.14 and 2.21 Å; nearest metal Ga at 2.97 Å", "moved_from_there_Å": 0.57, "s_electrons_gained_in_r²SCAN": 0.1, "in_the_perfect_film_in_r²SCAN": {"C_Q_MHz": -187, "η": 0.95}, "C_Q_MHz": {"r²SCAN": -217, "LAK": -226, "HSE06": -234}, "η": {"r²SCAN": 0.61, "LAK": 0.57, "HSE06": 0.59}}], "other_atoms_within_4_Å": {"columns": "the atom (and its neighbours), its distance from the defect in Å, C_Q in MHz in the perfect film in r²SCAN, the same here in r²SCAN, LAK and HSE06, and η here in r²SCAN", "rows": ["In 17 (4 O, was 5 O) 2.69 173 283 279 296 0.76", "O 82 (InGa2) 2.85 5.59 5.80 5.50 5.97 0.21", "O 87 (In2Ga) 2.88 5.19 5.84 5.42 6.08 0.33", "O 124 (InGa3) 2.88 3.48 2.31 2.19 2.46 0.66", "O 132 (InGa2) 2.97 5.19 5.77 5.41 6.02 0.12", "O 125 (InGa2) 2.98 5.56 5.47 5.00 5.75 0.28", "Ga 37 (4 O) 3.03 21.9 24.1 24.2 25.1 0.39", "O 102 (In2Ga) 3.03 5.43 5.68 5.25 5.96 0.28", "O 86 (InGa2) 3.06 4.75 4.47 4.17 4.67 0.76", "O 95 (In2Ga2) 3.19 2.98 2.71 2.54 2.84 0.60", "O 134 (InGa2, was InGa3) 3.22 -2.05 -2.58 -2.48 -2.71 0.74", "Ga 62 (4 O) 3.28 -12.1 -15.0 -15.1 -15.8 0.90", "O 144 (In2Ga2) 3.31 1.29 1.61 1.56 1.64 0.64", "O 152 (InGa2) 3.41 4.71 4.70 4.32 4.95 0.38", "O 103 (InGa2) 3.44 5.66 5.53 5.10 5.77 0.77", "Ga 39 (4 O) 3.52 -14.8 15.5 15.6 16.2 0.49", "O 176 (InGa2) 3.59 4.23 -3.35 -3.17 -3.51 0.81", "Ga 46 (4 O) 3.61 -17.9 19.7 19.7 20.3 0.71", "Ga 65 (6 O) 3.86 16.2 14.9 15.1 15.2 0.17", "In 0 (6 O) 3.89 -180 -188 -185 -199 0.44", "In 23 (6 O) 3.93 167 -179 -179 -186 0.74"]}, "run_times": ["r²SCAN ground state, with core levels and field gradients, in VASP, 2 runs (179 to 180 atoms): 775 to 852 s each on 16 vCPUs (AMD EPYC).", "LAK ground state, with core levels and field gradients, in VASP (179 atoms): 786 s on 16 vCPUs (AMD EPYC).", "HSE06 ground state, with core levels and field gradients, in VASP (179 atoms): 3,451 s on 16 vCPUs (AMD EPYC)."]}